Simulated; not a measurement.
{"formula": "CuPdO2", "space_group": "Pmna", "property": "effective masses", "method": {"name": "r²SCAN without spin–orbit coupling or phonons, as the bare bands' conductivity masses, averaged over each edge's carriers at 300 K", "program": "Our DFT code and BoltzTraP2 26.3.1", "known_error": "We have no test on magnets, whose masses depend strongly on the functional."}, "notes": ["A carrier's mass is the harmonic mean over directions.", "The distance to the next band is the least at one k-point, among the states within 0.1 eV of the edge.", "The moments are held in their order, which a real crystal may have lost at 300 K. Another order, even of nearly the same energy, can halve or double a heavy mass.", "The remaining notes are on the crystal's structure and ground state.", "r²SCAN can choose the wrong magnetic order, or give one to a crystal that really has none."], "caution": "Some of these results are doubtful; see the notes after them.", "values": {"electron_mass_mₑ": 2.2, "electron_masses_by_direction_mₑ": {"along b": 1.8, "along a": 1.9, "along c": 3.4}, "electron_density_of_states_mass_mₑ": 6.2, "effective_density_of_conduction_states_at_300_K_per_cm3": 3.9e+20, "distance_to_the_next_conduction_band_of_its_spin_eV": 0.0, "hole_mass_mₑ": 2.1, "hole_masses_by_direction_mₑ": {"along c": 1.9, "along a": 2.0, "along b": 2.4}, "hole_density_of_states_mass_mₑ": 6.1, "effective_density_of_valence_states_at_300_K_per_cm3": 3.8e+20, "distance_to_the_next_valence_band_of_its_spin_eV": 0.0}, "structure": {"cell": {"a": 5.247, "b": 4.184, "c": 4.214}, "sites": [["Cu", "2a", 0, 0, 0], ["Pd", "2c", 0.5, 0.5, 0], ["O", "4g", 0.25, 0.2333, 0.25]], "relaxed_in": "r²SCAN", "starting_structure": "a calculated one from the Materials Project"}, "ground_state": {"method": "r²SCAN", "program": "our DFT code", "energy_above_hull_meV_per_atom": 0, "magnetic_order": "antiferromagnetic"}, "notes_on_the_results": {"notes": ["Two bands of one spin meet at the valence top.", "The gap of these bands, 0.94 eV, is well under HSE06's, 2.92, but HSE06 can overstate the gaps of such compounds, so either may be the nearer.", "The magnetic cell is twice as large as the crystal's primitive cell. That folds the bands, so the next band can be the same one, brought from another wavevector.", "The remaining notes are on the crystal's structure and ground state.", "Only estimates put some other structures of this formula higher, so one may still be lower. They rest partly on a stored DFT result in VASP's r²SCAN, shifted by a fit to the scale of our DFT code's r²SCAN, and partly on a structure that a learned potential relaxed, and DFT didn't.", "Without a U, the gap in r²SCAN of a compound with moments on an open d shell can be several times too narrow."]}, "run_times": {"this_property": ["Our DFT code, r²SCAN single point with band energies, 7 runs (16 atoms, 210 k-points, spin-polarised): from 8 s (bands at 1 k-point) to 45 s (bands at 320 k-points) on 16 vCPUs (AMD EPYC), summing to 2.7 min.", "BoltzTraP2, band interpolation and Boltzmann transport (16 atoms, 16 bands, 788 irreducible k-points): 31 s on 4 vCPUs (AMD EPYC).", "Together these used 45 vCPU-minutes."]}}